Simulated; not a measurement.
{"material": "Pmmn Ag₃Sn(100) on Pmmn Cu₃Al(001)", "family": "joints between two conductors", "design": {"substrate": "Cu3Al", "film": "Ag3Sn", "fit": 1}, "method": "One abrupt interface between two stoichiometric slabs in vacuum, at 0 K, with the film strained to the substrate. Each crystal was relaxed beforehand in r²SCAN+rVV10 in VASP. The learned potential PET-MAD ranked its faces and endings, and with D3 chose the arrangement, and but for a ferromagnet set the film's thinning and inner displacements and each slab's far face, which DFT holds as they are. r²SCAN+rVV10 in our DFT code (PAW, 480 eV, dipole correction) relaxed up to 6 Å on each side of the interface, and the same atoms of each slab alone, for up to three pairs of endings. The values are those of the pair with the highest work of separation less what its two cuts cost in the potential.", "check_against_measurements": {"summary": "The works were compared with published values for 30 pairs. The 6 pairs of solid elements, whose values rest on estimated surface energies, were 0.27 J/m² off (root mean square), but the 24 of a metal on a carbide, nitride or boride, mostly measured as liquid drops and then raised by 28% (the median by which the solid metals' calculated surface energies exceed their liquids' measured surface tensions), were 1.3 J/m² too high on average, and their differences hardly beat predicting none (1.15 against 1.26 J/m²). The work functions of 41 faces, nearly all of elements, were 0.31 eV off, and 0.11 eV too low on average. Works between other compounds, and the distance, are unchecked. About a fifth of the library was added after this comparison: most of its magnets, ordered alloys and semimetals, every crystal of over 24 atoms, and those with Pr, Nd or a noble gas.", "properties": {"work of separation": {"bar": "missed, with an error in a change of 1.18 J/m², against a bar of 0.45 and 1.44 for predicting no change", "least_change_taken_as_resolved": "1.45 J/m²"}, "contact potential": {"bar": "missed, with an error in a change of 0.41 eV, against a bar of 0.30 and 0.82 for predicting no change", "least_change_taken_as_resolved": "0.45 eV"}}}, "warnings": ["Nothing tests whether the two crystals would react, or whether this interface could be grown. Other faces, endings or oxygen contents can give very different values."], "caution": "Some of these results are doubtful; see the notes after them.", "substrate": {"formula": "Cu3Al", "space_group": "Pmmn", "lattice_lengths_A": [4.175, 5.096, 4.498], "face": "(001)", "cells_in_the_ending": 1, "outer_planes_before_relaxing": "Cu₂, CuAl at 0.8 Å, CuAl at 2.3 Å", "bare_work_function_eV": 4.83}, "film": {"formula": "Ag3Sn", "space_group": "Pmmn", "lattice_lengths_A": [4.764, 6.022, 5.165], "face": "(100)", "cells_in_the_ending": 1, "outer_planes_before_relaxing": "Ag₃Sn, Ag₃Sn at 2.4 Å", "bare_work_function_eV": 4.52}, "fit": "2 cells of Ag₃Sn(100) on 3 of Cu₃Al(001), with [001] along [010], in 63.8 Å² and 112 atoms; the film is strained by +4.0% and −1.3% in the plane and −1.1% along its normal", "values": {"work_of_separation_J_per_m2": 2.24, "shortest_distance_across_A": 2.57, "contact_potential_eV": -0.31}, "standard_errors": {}, "definitions": {"work_of_separation_J_per_m2": "The energy to part the interface into two relaxed slabs, with the film still strained.", "shortest_distance_across_A": "The shortest distance between an atom of the substrate and one of the film.", "contact_potential_eV": "The film's work function less the substrate's, on the bare faces that join."}, "search": ["the learned potential PET-MAD, with D3's dispersion, relaxed 32 placings of 2 pairs of endings, and has a work of separation of 2.64 J/m² for this one", "Cu₃Al ends, before relaxing and in one cell of its face, in Cu₂, CuAl at 0.8 Å, CuAl at 2.3 Å", "Ag₃Sn ends, before relaxing and in one cell of its face, in Ag₃Sn, Ag₃Sn at 2.4 Å"], "other_endings": ["in the same DFT with Cu₃Al ending in CuAl, Cu₂ at 0.8 Å, Cu₂ at 2.2 Å, which ranks 0.11 J/m² behind: contact potential −0.03 eV and work of separation 2.15 J/m²"], "bonding": "shortest distance across 2.57 Å (Sn–Cu, the film's atom first); contacts within 1.17 times their covalent radii and 0.7 Å of both atoms' shortest: Sn–Cu 7.8 per nm² at 2.57–2.90 Å, Ag–Cu 25.1 per nm² at 2.61–3.20 Å, Ag–Al 4.7 per nm² at 2.63–3.04 Å", "structure": {"cell_A": [[0.0, 5.096, 0.0], [-12.525, 0.0, 0.0], [0.0, 0.0, 38.4]], "symbols": "Cu Cu Cu Al Al Cu Cu Cu Cu Cu Cu Al Al Cu Cu Cu Cu Cu Cu Al Al Cu Cu Cu Cu Cu Cu Al Al Cu Cu Cu Cu Cu Cu Al Al Cu Cu Cu Cu Cu Cu Al Al Cu Cu Cu Cu Cu Cu Al Al Cu Cu Cu Cu Cu Cu Al Al Cu Cu Cu Cu Cu Cu Al Al Cu Cu Cu Ag Ag Ag Sn Ag Ag Ag Sn Ag Ag Ag Sn Ag Ag Ag Sn Ag Ag Ag Sn Ag Ag Ag Sn Ag Ag Ag Sn Ag Ag Ag Sn Ag Ag Ag Sn Ag Ag Ag Sn", "substrate_atoms": 72, "positions_from_the_learned_potential_A": [[-6.26, 1.26, 7.53], [-6.26, 3.83, 7.53], [-8.35, 5.09, 8.13], [-8.35, 2.55, 8.05], [-6.26, 5.1, 9.67], [-6.26, 2.55, 9.69], [-8.35, 1.28, 10.38], [-8.35, 3.81, 10.38], [-6.26, 1.28, 11.86], [-6.26, 3.82, 11.86], [-8.35, 0.0, 12.59], [-8.35, 2.55, 12.6], [-6.26, 0.0, 14.05], [-6.26, 2.55, 14.06], [-8.35, 1.27, 14.81], [-8.35, 3.83, 14.81], [-6.27, 1.28, 16.26], [-6.27, 3.81, 16.26], [-8.36, 0.0, 17.0], [-8.34, 2.55, 17.02], [-6.24, 0.0, 18.41], [-6.26, 2.55, 18.63], [-8.34, 1.24, 19.19], [-8.35, 3.86, 19.17], [-2.09, 1.26, 7.53], [-2.09, 3.83, 7.53], [-4.18, 5.09, 8.13], [-4.18, 2.55, 8.05], [-2.09, 5.1, 9.67], [-2.09, 2.55, 9.69], [-4.18, 1.28, 10.38], [-4.18, 3.81, 10.38], [-2.09, 1.28, 11.86], [-2.09, 3.82, 11.86], [-4.18, 0.0, 12.59], [-4.18, 2.55, 12.6], [-2.09, 0.0, 14.05], [-2.09, 2.55, 14.06], [-4.18, 1.27, 14.8], [-4.18, 3.83, 14.8], [-2.09, 1.27, 16.26], [-2.09, 3.83, 16.26], [-4.15, 5.1, 16.98], [-4.2, 2.55, 17.0], [-2.09, 5.09, 18.56], [-2.1, 2.54, 18.39], [-4.18, 1.26, 19.17], [-4.17, 3.83, 19.18], [-10.44, 1.26, 7.53], [-10.44, 3.83, 7.53], [-0.0, 5.09, 8.13], [-0.0, 2.55, 8.05], [-10.44, 5.1, 9.67], [-10.44, 2.55, 9.69], [-0.0, 1.28, 10.38], [-0.0, 3.81, 10.38], [-10.44, 1.28, 11.86], [-10.44, 3.82, 11.86], [0.0, 0.0, 12.59], [0.0, 2.55, 12.6], [-10.44, 0.0, 14.05], [-10.44, 2.55, 14.06], [-12.52, 1.27, 14.8], [-12.52, 3.83, 14.8], [-10.44, 1.27, 16.27], [-10.43, 3.82, 16.28], [-0.01, 5.1, 17.0], [-12.51, 2.55, 16.97], [-10.47, 0.0, 18.53], [-10.43, 2.55, 18.52], [-0.01, 1.29, 19.16], [-0.01, 3.8, 19.16], [-4.97, 2.59, 30.58], [-3.36, 0.01, 30.6], [-6.58, 0.01, 30.6], [-8.1, 2.59, 30.87], [-8.1, 0.82, 28.28], [-3.34, 3.33, 28.3], [-6.6, 3.33, 28.3], [-4.97, 0.74, 28.29], [-4.97, 2.56, 25.93], [-3.41, 5.08, 25.93], [-6.54, 5.07, 25.93], [-8.1, 2.57, 25.93], [-8.09, 0.72, 23.55], [-3.35, 3.33, 23.57], [-6.51, 3.38, 23.6], [-5.0, 0.75, 23.58], [-5.04, 2.54, 21.31], [-3.36, 0.01, 21.35], [-6.43, 5.08, 21.0], [-8.07, 2.58, 21.39], [-11.24, 2.59, 30.58], [-9.62, 0.01, 30.6], [-0.32, 0.01, 30.6], [-1.84, 2.59, 30.87], [-1.84, 0.82, 28.28], [-9.6, 3.33, 28.3], [-0.34, 3.33, 28.3], [-11.24, 0.74, 28.29], [-11.23, 2.56, 25.93], [-9.67, 5.08, 25.93], [-0.27, 5.07, 25.93], [-1.84, 2.57, 25.93], [-1.84, 0.8, 23.62], [-9.73, 3.36, 23.57], [-0.3, 3.31, 23.56], [-11.2, 0.78, 23.58], [-11.17, 2.55, 21.14], [-9.78, 5.08, 21.15], [-0.29, 0.0, 21.41], [-1.88, 2.57, 20.98]], "relaxed_positions_A": [[-6.26, 1.26, 7.53], [-6.26, 3.83, 7.53], [-8.35, 5.09, 8.13], [-8.35, 2.55, 8.05], [-6.26, 5.1, 9.67], [-6.26, 2.55, 9.69], [-8.35, 1.28, 10.38], [-8.35, 3.81, 10.38], [-6.26, 1.28, 11.86], [-6.26, 3.82, 11.86], [-8.35, 0.0, 12.59], [-8.35, 2.55, 12.6], [-6.26, 0.0, 14.05], [-6.26, 2.55, 14.06], [-8.35, 1.27, 14.82], [-8.35, 3.82, 14.82], [-6.26, 1.29, 16.28], [-6.27, 3.81, 16.28], [-8.36, -0.0, 17.0], [-8.34, 2.54, 17.06], [-6.24, 0.0, 18.43], [-6.26, 2.55, 18.65], [-8.34, 1.23, 19.21], [-8.35, 3.86, 19.19], [-2.09, 1.26, 7.53], [-2.09, 3.83, 7.53], [-4.18, 5.09, 8.13], [-4.18, 2.55, 8.05], [-2.09, 5.1, 9.67], [-2.09, 2.55, 9.69], [-4.18, 1.28, 10.38], [-4.18, 3.81, 10.38], [-2.09, 1.28, 11.86], [-2.09, 3.82, 11.86], [-4.18, 0.0, 12.59], [-4.18, 2.55, 12.6], [-2.09, 0.0, 14.05], [-2.09, 2.55, 14.06], [-4.18, 1.27, 14.82], [-4.18, 3.82, 14.82], [-2.09, 1.27, 16.27], [-2.09, 3.83, 16.27], [-4.15, 5.1, 16.99], [-4.21, 2.55, 17.03], [-2.09, 5.1, 18.59], [-2.11, 2.55, 18.42], [-4.18, 1.26, 19.19], [-4.17, 3.83, 19.19], [-10.44, 1.26, 7.53], [-10.44, 3.83, 7.53], [0.0, 5.09, 8.13], [-0.0, 2.55, 8.05], [-10.44, 5.1, 9.67], [-10.44, 2.55, 9.69], [0.0, 1.28, 10.38], [-0.0, 3.81, 10.38], [-10.44, 1.28, 11.86], [-10.44, 3.82, 11.86], [0.0, 0.0, 12.59], [0.0, 2.55, 12.6], [-10.44, 0.0, 14.05], [-10.44, 2.55, 14.06], [-12.52, 1.27, 14.82], [-12.52, 3.83, 14.82], [-10.44, 1.27, 16.29], [-10.43, 3.82, 16.29], [-0.02, 5.09, 17.02], [-12.51, 2.55, 17.0], [-10.47, 0.0, 18.54], [-10.43, 2.55, 18.55], [-0.01, 1.29, 19.18], [-0.02, 3.8, 19.19], [-4.97, 2.6, 30.63], [-3.35, 0.02, 30.65], [-6.58, 0.02, 30.65], [-8.1, 2.6, 30.92], [-8.09, 0.83, 28.33], [-3.33, 3.35, 28.35], [-6.6, 3.34, 28.34], [-4.97, 0.75, 28.34], [-4.96, 2.57, 25.98], [-3.4, 5.09, 25.98], [-6.53, 5.08, 25.98], [-8.1, 2.58, 25.98], [-8.09, 0.74, 23.59], [-3.35, 3.34, 23.6], [-6.51, 3.39, 23.64], [-4.98, 0.75, 23.6], [-5.05, 2.56, 21.32], [-3.34, 0.01, 21.36], [-6.44, 5.09, 21.05], [-8.06, 2.57, 21.39], [-11.23, 2.6, 30.63], [-9.61, 0.02, 30.65], [-0.32, 0.02, 30.65], [-1.83, 2.6, 30.92], [-1.83, 0.83, 28.33], [-9.6, 3.35, 28.35], [-0.33, 3.34, 28.34], [-11.23, 0.75, 28.34], [-11.22, 2.57, 25.98], [-9.67, 5.09, 25.98], [-0.27, 5.08, 25.98], [-1.83, 2.58, 25.98], [-1.84, 0.79, 23.67], [-9.72, 3.37, 23.6], [-0.28, 3.31, 23.6], [-11.21, 0.79, 23.62], [-11.15, 2.56, 21.16], [-9.77, 5.09, 21.19], [-0.28, 0.01, 21.43], [-1.87, 2.56, 21.01]], "largest_force_eV_per_A": 0.023}, "notes_on_the_results": {"known_limit": "Where a line on other endings gives only their values, their warnings weren't printed. Such an ending may have a field, charge in its bands, next to no gap or rearranged atoms, as about half of those in a test of junctions did. "}, "run_times": ["structure search with the learned potential PET-MAD and D3 (112 atoms): 156 s on 16 vCPUs (AMD EPYC).", "r²SCAN+rVV10 relaxation of a slab in our DFT code, 5 runs (40 to 112 atoms): 38 to 727 s each on 16 vCPUs (AMD EPYC, Intel Xeon).", "r²SCAN+rVV10 single point of a slab in our DFT code, 5 runs (40 to 112 atoms): 46 to 409 s each on 16 vCPUs (AMD EPYC, Intel Xeon)."]}